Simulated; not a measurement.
{"formula": "Mg3Hf2ZrN6", "space_group": "C2/m", "property": "band gap under pressure", "method": {"name": "r²SCAN, from cells of slightly less and more volume with the shape and atoms relaxed, at 0 K", "program": "dft", "known_error": "In our tests of r²SCAN on nine mostly stiff crystals without moments, the gap's dE/d ln V was on average 1.0 eV from the measured one and its dE/dP 7 meV per GPa, though a soft crystal's error per GPa can be many times that."}, "notes": ["The slopes leave out spin–orbit coupling, which can change them.", "The remaining notes are on the crystal's structure and ground state.", "The gap in r²SCAN is typically 20 to 30% too narrow, by our tests."], "structure": {"cell": {"a": 5.529, "b": 9.576, "c": 5.443, "beta": 109.79}, "sites": [["Mg", "2a", 0, 0, 0], ["Mg", "4g", 0, 0.333, 0], ["Hf", "4h", 0, 0.1667, 0.5], ["Zr", "2d", 0, 0.5, 0.5], ["N", "4i", 0.2437, 0, 0.7377], ["N", "8j", 0.2468, 0.3322, 0.7372]], "relaxed_in": "r²SCAN", "starting_structure": "a calculated one from the Alexandria database"}, "values": {"gap_slope_with_pressure_meV_per_GPa": -9.5, "gap_slope_with_log_volume_eV": 1.84, "least_direct_gap_slope_with_log_volume_eV": 1.66, "hydrostatic_bulk_modulus_GPa": 193}, "ground_state": {"method": "r²SCAN", "program": "dft", "energy_above_hull_meV_per_atom": 13, "band_gap_eV": 1.52, "band_gap_with_spin_orbit_eV": 1.5, "magnetic_order": "none"}, "notes_on_the_results": {"notes": ["With 2% less and more volume (steps of 0.02 in ln V), and the shape and atoms relaxed, the pressure changes by +4.01 and −3.70 GPa, which is a bulk modulus of 193 GPa. Each 1% of volume changes a by 0.30%, b by 0.30% and c by 0.39%, and the angles too.", "The r²SCAN gap changes by −39 meV when squeezed and by +35 meV when stretched, so dE/d ln V is 1.84 eV and dE/dP is −9.5 meV per GPa.", "The least direct gap changes by −35 meV when squeezed and by +32 meV when stretched, so its dE/d ln V is 1.66 eV and its dE/dP is −8.6 meV per GPa."]}, "run_times": {"this_property": ["r²SCAN relaxation in a fixed cell, 7 runs (12 atoms, 288 k-points): from 9 s (1 step) to 16 s (4 steps) on 16 vCPUs (AMD EPYC), summing to 91 s.", "r²SCAN single point with band energies, 3 runs (12 atoms, 80 k-points, bands at 80 k-points): 19 s each on 4 vCPUs (AMD EPYC), summing to 57 s.", "Together these used 28 vCPU-minutes."]}}